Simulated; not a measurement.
{"formula": "Co2Te3Se", "space_group": "C2/m", "property": "orbital make-up of the electronic states", "method": {"name": "r²SCAN+rVV10, with Löwdin's projections of the states", "program": "our DFT code", "known_error": "In our tests on 61 crystals, our DFT code and VASP agreed within 0.05 eV on a centre and 1 point on a share nine times in ten, but another choice of orbitals often changes a share by 10 to 60% of itself, and typically moves a centre by 0.1 eV, or by 0.3 for an early metal's d and 0.7 for a metal's p."}, "notes": ["Our DFT code projects the states on free atoms' orbitals, made orthogonal by Löwdin's method, and our own script averages over energy, so counts and shares are approximate.", "A shell's centre is the mean energy of the middle 80% of its filled states, over all its element's atoms, and its marks are the means around their 10% and 90% points. Its count includes its share of the bonds, so a formally empty shell has one too.", "Energies are from the Fermi level, and states are counted down to −12 eV, or −17 for Te 5s, Te 5p and Se 4p. A shell may have gaps between its marks, so its centre is a mean and needn't be a level. Weight in a distant band can pull a mark far out, and the centre too.", "Densities of states are of both spins, and are converged to about 5%, except beside narrow peaks and in dips. Those at the Fermi level are averaged over about 0.1 eV, so beside a steep edge they take in its tail.", "The rest of the states lies in shells that aren't named, such as most elements' outer s, or in no orbital, as between the atoms. Most metals' empty p shells aren't projected on, so their neighbours' counts and shares take in part of that weight.", "These states are calculated without spin–orbit coupling, which would split Se 4p and Te 5p."], "values": {"filled_shells": {"Co 3d": {"electrons_per_atom": 7.9, "centre_eV": -1.67, "lower_mark_eV": -3.6, "upper_mark_eV": -0.6}, "Te 5s": {"electrons_per_atom": 1.9, "centre_eV": -11.56, "lower_mark_eV": -12.9, "upper_mark_eV": -7.5}, "Te 5p": {"electrons_per_atom": 4.1, "centre_eV": -3.39, "lower_mark_eV": -5.9, "upper_mark_eV": -0.8}, "Se 4p": {"electrons_per_atom": 4.4, "centre_eV": -3.48, "lower_mark_eV": -5.6, "upper_mark_eV": -0.9}}, "states_at_the_fermi_level_per_eV_per_atom": 0.49, "mean_states_per_eV_per_atom_in_ranges_from_the_fermi_level": {"−1.5 to 0 eV": 1.34, "−0.3 to 0 eV": 0.58, "0 to 0.3 eV": 0.4, "0 to 1.5 eV": 0.43}, "shares_at_the_fermi_level_percent": {"Te 5p": 41, "Co 3d": 40, "Se 4p": 15, "Te 5s": 1, "the rest": 3}, "states_at_the_fermi_level_per_eV_per_atom_of_its_element": {"Co 3d": 0.59, "Te 5s": 0.014, "Te 5p": 0.4, "Se 4p": 0.43}}, "structure": {"cell": {"a": 12.623, "b": 3.677, "c": 12.698, "beta": 119.6}, "sites": [["Co", "4i", 0.2473, 0, 0.3687], ["Co", "4i", 0.2483, 0, 0.867], ["Te", "4i", 0.1298, 0, 0.4846], ["Te", "4i", 0.1326, 0, 0.984], ["Te", "4i", 0.3806, 0, 0.7709], ["Se", "4i", 0.3583, 0, 0.2635]], "relaxed_in": "r²SCAN+rVV10", "starting_structure": "a calculated one from the Alexandria database"}, "ground_state": {"method": "r²SCAN+rVV10", "program": "our DFT code", "energy_above_hull_meV_per_atom": 40, "magnetic_order": "none"}, "notes_on_the_results": {"notes": ["Within 1.5 eV of the Fermi level the density of states, per eV and atom and averaged over about 0.1 eV, is highest (2.80) at −1.15 eV. It stays above half of that from −1.38 to −0.78 eV. Within 1.5 eV of the Fermi level it is lowest (0.25) at +0.75 eV."]}, "run_times": {"this_property": ["Our DFT code, r²SCAN+rVV10 single point with density of states (12 atoms, 10×10×10 k-mesh, 19×19×19 k-mesh for the density of states): 4.2 min on 16 vCPUs (AMD EPYC)."]}}